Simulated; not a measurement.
{"formula": "La5CoAu2N", "space_group": "Cmc2_1", "property": "orbital make-up of the electronic states", "method": {"name": "r²SCAN, with Löwdin's projections of the states", "program": "our DFT code", "known_error": "In our tests on 61 crystals, our DFT code and VASP agreed within 0.05 eV on a centre and 1 point on a share nine times in ten, but another choice of orbitals often changes a share by 10 to 60% of itself, and typically moves a centre by 0.1 eV, or by 0.3 for an early metal's d and 0.7 for a metal's p."}, "notes": ["Our DFT code projects the states on free atoms' orbitals, made orthogonal by Löwdin's method, and our own script averages over energy, so counts and shares are approximate.", "A shell's centre is the mean energy of the middle 80% of its filled states, over all its element's atoms, and its marks are the means around their 10% and 90% points. Its count includes its share of the bonds, so a formally empty shell has one too.", "What a shell has below the lowest energy that is counted, as in the 2s bands of N, O and F, is left out, so its count can be short.", "Energies are from the Fermi level, and states are counted down to −12 eV. A shell may have gaps between its marks, so its centre is a mean and needn't be a level. Weight in a distant band can pull a mark far out, and the centre too.", "Densities of states are of both spins, and are converged to about 5%, except beside narrow peaks and in dips. Those at the Fermi level are averaged over about 0.1 eV, so beside a steep edge they take in its tail.", "The rest of the states lies in shells that aren't named, such as most elements' outer s, or in no orbital, as between the atoms. Most metals' empty p shells aren't projected on, so their neighbours' counts and shares take in part of that weight.", "The d shell of La is wide enough to take in part of the neighbours' states, so its weight in the filled states and at the Fermi level can be too high.", "The f shell of La is empty in the free atom, so its count is mixed in from other states, and its weight in the filled states and at the Fermi level depends much on the projection.", "These states are calculated without spin–orbit coupling, which would split Au 5d."], "structure": {"cell": {"a": 4.082, "b": 17.867, "c": 13.473}, "sites": [["La", "4a", 0, 0.0032, 0], ["La", "4a", 0, 0.1517, 0.225], ["La", "4a", 0, 0.1864, 0.6014], ["La", "4a", 0, 0.2179, 0.8888], ["La", "4a", 0, 0.4562, 0.2376], ["Co", "4a", 0, 0.2859, 0.2461], ["Au", "4a", 0, 0.367, 0.5363], ["Au", "4a", 0, 0.392, 0.902], ["N", "4a", 0, 0.0547, 0.6505]], "relaxed_in": "r²SCAN", "starting_structure": "a calculated one from the Alexandria database"}, "values": {"filled_shells": {"La 5d": {"electrons_per_atom": 2.0, "centre_eV": -2.03, "lower_mark_eV": -4.6, "upper_mark_eV": -0.2}, "La 4f": {"electrons_per_atom": 0.2, "centre_eV": -2.01, "lower_mark_eV": -4.3, "upper_mark_eV": -0.3}, "Co 3d": {"electrons_per_atom": 8.0, "centre_eV": -1.79, "lower_mark_eV": -2.1, "upper_mark_eV": -1.3}, "Au 5d": {"electrons_per_atom": 9.6, "centre_eV": -4.88, "lower_mark_eV": -5.1, "upper_mark_eV": -4.6}, "N 2p": {"electrons_per_atom": 3.8, "centre_eV": -3.18, "lower_mark_eV": -3.8, "upper_mark_eV": -2.4}}, "states_at_the_fermi_level_per_eV_per_atom": 0.66, "mean_states_per_eV_per_atom_in_ranges_from_the_fermi_level": {"−1.5 to 0 eV": 0.58, "−0.3 to 0 eV": 0.69, "0 to 0.3 eV": 0.75, "0 to 1.5 eV": 1.08}, "shares_at_the_fermi_level_percent": {"La 5d": 66, "La 4f": 6, "Co 3d": 5, "Au 5d": 1, "N 2p": 1, "the rest": 20}, "states_at_the_fermi_level_per_eV_per_atom_of_its_element": {"La 5d": 0.78, "La 4f": 0.077, "Co 3d": 0.3, "Au 5d": 0.044, "N 2p": 0.068}}, "ground_state": {"method": "r²SCAN", "program": "our DFT code", "energy_above_hull_meV_per_atom": 70, "magnetic_order": "none"}, "notes_on_the_results": {"notes": ["Within 1.5 eV of the Fermi level the density of states, per eV and atom and averaged over about 0.1 eV, is highest (1.36) at +0.65 eV. Within 1.5 eV of the Fermi level it is lowest (0.34) at −1.20 eV."]}, "run_times": {"this_property": ["Our DFT code, r²SCAN single point with density of states (18 atoms, 243 k-points, 1,445-point k-mesh for the density of states): 7.9 min on 16 vCPUs (Intel Xeon)."]}}